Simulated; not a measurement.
{"formula": "AgGe2BO6", "space_group": "C2/c", "property": "lattice thermal conductivity", "of": {"temperature_K": 300}, "method": {"name": "harmonic phonons by finite displacements in r²SCAN", "program": "Our DFT code for the forces and phonopy 4.13 for the interpolation, with our own scripts for the force constants and sums", "known_error": "In our tests of r²SCAN, 11 of 136 crystals with a measured structure had an imaginary mode, and in 7 crystals whose lowest mode was at 20i to 73i cm⁻¹, VASP's lay within 9 cm⁻¹ of it."}, "notes": ["Wavevectors q are in the reciprocal axes of the conventional cell.", "The remaining notes are on the crystal's structure and ground state.", "r²SCAN puts Cu's and Ag's filled d levels too high, so such a compound's gap is typically 0.8 to 1.5 eV too narrow, and can close."], "caution": "Some of these results are doubtful; see the notes after them.", "values": {"conductivity_W_per_m_K": null}, "structure": {"cell": {"a": 10.079, "b": 10.261, "c": 5.72, "beta": 121.53}, "sites": [["Ag", "4e", 0, 0.1352, 0.25], ["Ge", "8f", 0.1961, 0.4148, 0.0694], ["B", "4e", 0, 0.8028, 0.25], ["O", "8f", 0.0916, 0.2707, 0.0045], ["O", "8f", 0.1039, 0.111, 0.7063], ["O", "8f", 0.1477, 0.4788, 0.7518]], "relaxed_in": "r²SCAN", "starting_structure": "a calculated one from the Alexandria database"}, "ground_state": {"method": "r²SCAN", "program": "our DFT code", "energy_above_hull_meV_per_atom": 60, "magnetic_order": "none"}, "notes_on_the_results": {"notes": ["No conductivity was calculated, since the Boltzmann equation needs every phonon to be real.", "There are imaginary modes at 1 of the 6 wavevectors that were calculated. The lowest calculated mode is 33i cm⁻¹ at the zone-boundary point q = (1, 0, 0). It has 68% of its kinetic energy on O and 23% on Ge. O moves furthest. So the crystal would distort at 0 K, unless zero-point motion prevents it. Heat can make such a structure stable, which harmonic phonons can't show."]}, "run_times": {"this_property": ["Our DFT code, r²SCAN single point, 142 runs: from 10 s (20 atoms, 128 k-points) to 46 s (40 atoms, 64 k-points) on 16 vCPUs (AMD EPYC), summing to 69 min.", "Our DFT code, r²SCAN DFPT permittivity and Born charges with their ground state (20 atoms, 75 k-points, further k-points of its own for the field's response): 42 s on 16 vCPUs (AMD EPYC).", "phonopy, phonon spectrum and thermal properties from given force constants (20 atoms): 6 s on 4 vCPUs (AMD EPYC).", "phonopy, phonon density of states from given force constants (20 atoms): 4 s on 4 vCPUs (AMD EPYC).", "Together these used 19 vCPU-hours."]}}